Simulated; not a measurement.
{"formula": "CuInSiS4", "space_group": "I-4", "property": "point defect", "of": {"defect": "Mg on In's site"}, "method": {"name": "r²SCAN supercell at one k-point, searched from several starting structures in PBEsol, corrected for its size, and set against HSE06's band edges", "program": "VASP 6.6.1, with our DFT code for the band edges and the permittivity, and pydefect 0.10.1 for the correction", "known_error": "Twenty-four acceptors' levels were 0.26 eV from measured ones on average, and mostly too deep, and localised holes were up to 0.8 eV too deep; formation energies were 0.5 eV off for Schottky and Frenkel pairs, nearly all in halides, and a like calculation of neutral oxygen vacancies was 0.8 eV off."}, "notes": ["Charges from +1 to −1 were calculated, in a supercell of 56 atoms whose images lie 11.2 Å apart. There, at one mean-value k-point, away from Γ, VASP relaxed eight defect structures with PBEsol, and then, with r²SCAN, the best at each charge that the defect held. A relaxation stops, often at its first step in the second functional, once it is predicted to gain under 4 meV more in the first or 8 meV in the second, and that gain is counted. One that runs out of steps may have up to 50 meV left. The size correction (after Kumagai and Oba) uses a static permittivity of 8.7 to 9.6 by axis.", "The remaining notes are on the crystal's structure and ground state.", "r²SCAN puts Cu's and Ag's filled d levels too high, so such a compound's gap is typically 0.6 to 1.1 eV too narrow, and can close."], "caution": "Some of these results are doubtful; see the notes after them.", "structure": {"cell": {"a": 5.597, "c": 9.74}, "sites": [["Cu", "2a", 0, 0, 0], ["In", "2b", 0, 0, 0.5], ["Si", "2c", 0, 0.5, 0.25], ["S", "8g", 0.2167, 0.2547, 0.1375]], "relaxed_in": "r²SCAN", "starting_structure": "a calculated one, made by putting other elements into a structure from the Materials Project or the Crystallography Open Database and relaxing it with the learned potential PET-OMat"}, "values": {"host_band_gap_eV": 2.72, "stable_charges": [0, -1], "further_charges_may_be_stable": true, "transition_levels": [{"charges": "0/-1", "above_valence_band_eV": 0.52, "below_conduction_band_eV": 2.19, "kind": "hole localised at the defect"}], "formation_energy_with_fermi_level_at_valence_band_top_eV": {"0": 1.08, "-1": 1.61}, "formation_energy_with_fermi_level_in_mid_gap_eV": 0.25, "growth_for_these_energies": {"favours_the_defect": "most", "chemical_potentials_from_elements_at_0_K_eV": {"Mg": -3.51, "In": -1.94}, "in_equilibrium_with": ["elemental S", "solid SiS₂ from the Materials Project", "solid Cu₃SiS₄ from Alexandria", "solid Mg₂SiS₄ from the Materials Project"]}, "unpaired_electrons": {"0": 1, "-1": 0}, "capture_of_a_carrier": {"charge_before": 0, "captures": "electron", "zero_phonon_line_eV": 2.2, "relaxation_energy_eV": 0.22, "mean_phonon_energy_meV": 40, "huang_rhys_factor": 5.3, "classical_barrier_to_nonradiative_capture_eV": 4.54, "emission_peak_if_radiative_eV": 1.98, "emission_width_at_300_K_eV": 0.27}}, "ground_state": {"method": "r²SCAN", "program": "our DFT code", "energy_above_hull_meV_per_atom": 0, "magnetic_order": "none"}, "notes_on_the_results": {"notes": ["Aligned by the mean electrostatic potential, HSE06's valence-band top lies 0.70 eV below r²SCAN's, and its conduction-band bottom 0.15 eV above r²SCAN's, whose gap is 1.86 eV with the supercell's settings. Unless it is said below, a deep level stays put while those edges move, so its depth changes by that edge's shift.", "At the level (0/−1) the hole is localised on a single Cu (one with 4 S neighbours). Its energy is taken from the orbital that it empties, in the distorted cell with that orbital filled, since r²SCAN would spread it out, and moves with the valence-band top from r²SCAN to HSE06. It isn't known whether the defect can turn positive, since no starting structure put a second hole into the first one's distortion.", "At a charge of −1, it has 4 S at 2.43 Å, where In had 4 S at 2.49 Å. At a charge of 0 the defect has the localised hole. 65% of its orbital is on one Cu, with 10% on one S nearby. The Cu's 4 bonds to S, of 2.31 Å, change by between −0.02 and +0.05 Å.", "At a charge of 0 the defect can capture an electron from the conduction-band bottom, which frees 2.20 eV. The atoms then move, by 2.3 amu^½ Å in mass-weighted distance, and give 0.22 eV to phonons, so the emission peaks at 1.98 eV. Of that relaxation, 0.08 eV is the correction for the cell's size, mostly for the ions' polarisation beyond it. The motion and its forces are only those within the cell. By the forces that set off that motion, the phonons' mean energy is 40 meV, and so the Huang–Rhys factor is 5.3. That makes the band 0.22 eV wide at half its height in the cold, and 0.27 eV at 300 K. The two states' parabolas cross 4.5 eV up, which is the classical barrier to capture without light. Any error in HSE06's gap passes into these energies. Stiff modes rule the phonons' mean energy, so the Huang–Rhys factor is a lower bound. In our tests in GaN, this method's emission peaks were 0.15 to 0.9 eV too low.", "With the Fermi level less than 1.11 eV below the conduction-band bottom its energy is below zero, so it would form until it had pushed the Fermi level back.", "Only the nearest neighbours are listed, so longer bonds may be left out. HSE06 often makes so wide a gap too narrow, by a few tenths of an eV or, in the widest, by over 2 eV, so levels may lie further from one edge or both than is given, and one just inside the true gap may be missed. The edges' error also passes into the formation energies of charged states, and of those with a shallow or localised carrier."]}, "run_times": {"this_property": ["Our DFT code, r²SCAN single point (7 atoms, 4×4×4 k-mesh): 5 s on 4 vCPUs (Intel Xeon 6975P-C).", "Our DFT code, HSE06 single point with band energies (7 atoms, 4×4×4 k-mesh, bands at 1 k-point): 21 s on 16 vCPUs (AMD EPYC).", "Our DFT code, r²SCAN single point with band energies (7 atoms, 128 k-points, bands at 4 k-points): 6 s on 4 vCPUs (Intel Xeon 6975P-C).", "Our DFT code, r²SCAN DFPT Γ-point phonons, permittivity and Born charges with their ground state (7 atoms, 5×5×5 k-mesh, further k-points of its own for the field's response): 25 s on 16 vCPUs (AMD EPYC).", "pydefect, finite-size charge corrections, 11 runs: 2 s each on 4 vCPUs (Intel Xeon), summing to 22 s.", "Its runs, timed or not, include those on the perfect crystal, and any on an element, but not those behind its hull of competing phases."]}}